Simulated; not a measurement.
{"property": "how strain changes a hop's barrier", "host": "fcc Pt", "formula": "Pt", "defect": "a vacancy of Pt", "symbol": "v_Pt", "method": "Plane-wave PAW DFT, in a supercell of 108 sites with 4×4×4 k-points, Methfessel–Paxton smearing of 0.2 eV and the defect's own symmetry, at 0 K and without vibrations, dispersion or spin–orbit coupling. The hop is a nearest neighbour's into the vacancy, and no other path was searched. PBEsol relaxed the atoms to 0.005 eV/Å without strain, and to 0.01 at each strain of the series. The saddle, to twice those forces, came from a minimum-mode search on 2×2×2 k-points that tested its curvature and order once but not its ends, and was mostly followed by relaxations across that mode and our own Newton steps along it. r²SCAN and RPBE each moved the atoms again, without strain. Each method has its own lattice and elastic constants, and its cutoff's middle is 390 eV in PBEsol, 570 eV in r²SCAN and 390 eV in RPBE. Each relaxed cell was searched for lower electronic states of that symmetry. A strained one starts from the unstrained structure and magnetic order, so another form may come lower under strain. Dipoles come from the stress less the perfect supercell's, averaged over the defect's own symmetry.", "known_error": "This kind missed its check against measurements. The main methods missed five measured migration volumes, all small and four of them in metals, by 93% of their mean size on average, and one in its sign. PBEsol came within 15% on average of ten activation volumes of diffusion in Cu, Ag, Au and Al, but those are mostly the vacancy's formation. Five interstitials' anisotropies at rest in bcc metals came within 4% on average, though four were measured only as one range. No compound or saddle's anisotropy was checked. The k-mesh suits the barrier and the migration volume, in which its error mostly cancels, but is coarse for each state's own relaxation volume and dipole. ", "definitions": "Strain and stress are positive in tension. The conventional cell's a lies along x and its b in the plane of x and y, and tensors are listed as xx, yy, zz, yz, xz and xy. The elastic dipole is minus the formation energy's slope in the strain, with the atoms' chemical potentials fixed. The relaxation volume is that energy's slope in the pressure, where 1 Å³ is 6.24 meV/GPa. It's the crystal's change of volume at a fixed number of sites. An atom's listed neighbours are only its nearest, and may leave out bonds that are over about a tenth longer. So these volumes and the series leave out the new site that a vacancy's atom may take elsewhere, which its formation volume and enthalpy would include. The barrier is the saddle's energy over the lowest form's, which needn't lie beside it, and leaves out the defect's formation. The migration dipole is the saddle's less the mean over the lowest form's orientations, and a positive migration volume means that pressure raises the barrier. Under biaxial strain the crystal is a film on the named plane with a free face, and under uniaxial stress a bar along the named direction with free sides, both by linear elasticity. Slopes are for the printed orientation under each equivalent plane or direction. The series takes at each sign the one that lowers the energy most, as if the defect could turn, and does so for the form and the saddle separately, so it gives the easiest copy of this hop, which needn't be enough for long-range travel. The barrier's slopes hold only while a strain splits the lowest form's orientations by less than kT.", "notes": ["r²SCAN has no value for the lowest form, since the perfect supercell fell into another electronic state.", "r²SCAN has no value for the saddle, since the perfect supercell fell into another electronic state."], "host_crystal": {"space_group": "Fm-3m", "a_b_c_Å": {"PBEsol": [3.918, 3.918, 3.918], "r²SCAN": [3.94, 3.94, 3.94], "RPBE": [3.992, 3.992, 3.992]}, "volume_per_atom_Å3": {"PBEsol": 15.03, "r²SCAN": 15.29, "RPBE": 15.91}, "bulk_modulus_GPa": {"PBEsol": 288, "r²SCAN": 272, "RPBE": 231}, "elastic_constants_in_PBEsol_GPa": {"C11": 359, "C12": 253, "C44": 76}}, "lowest_form": {"structure_in_PBEsol": {"point_group_within_0.04_Å": "m-3m", "in_words": "A site of Pt, which in the perfect crystal has 12 neighbours at a mean 2.77 Å, is empty, with 12 Pt at 2.70 Å from its middle.", "nearest_atoms_Å": ["Pt 1.91 1.91 0.00", "Pt 1.91 0.00 1.91", "Pt 1.91 0.00 -1.91", "Pt -1.91 1.91 0.00", "Pt -1.91 -1.91 0.00", "Pt 0.00 -1.91 -1.91", "Pt -1.91 0.00 1.91", "Pt 0.00 1.91 1.91", "Pt 0.00 -1.91 1.91", "Pt 1.91 -1.91 0.00", "Pt -1.91 0.00 -1.91", "Pt 0.00 1.91 -1.91"]}, "elastic_dipole_eV": {"PBEsol": [-11.9, -11.9, -11.9, 0.0, 0.0, 0.0], "RPBE": [-9.9, -9.9, -9.9, 0.0, 0.0, 0.0]}, "relaxation_volume_Å3": {"PBEsol": -6.6, "RPBE": -6.9}}, "saddle": {"structure_in_PBEsol": {"point_group_within_0.04_Å": "mmm", "in_words": "One Pt lies between the sites, with 4 Pt at 2.54 Å. A site of Pt, which in the perfect crystal has 12 neighbours at a mean 2.77 Å, is empty, with 7 Pt at 2.61 to 2.72 Å and 4 Pt at 2.90 Å from its middle. A second has the same distances.", "nearest_atoms_Å": ["Pt 0.00 0.00 0.00", "Pt 0.99 -0.99 2.12", "Pt -0.99 0.99 2.12", "Pt 0.99 -0.99 -2.12", "Pt -0.99 0.99 -2.12", "Pt -2.80 0.89 0.00", "Pt -0.89 2.80 0.00", "Pt 2.80 -0.89 0.00", "Pt 0.89 -2.80 0.00", "Pt 2.85 2.85 0.00", "Pt -2.85 -2.85 0.00", "Pt -2.88 -0.97 1.95", "Pt 0.97 2.88 1.95", "Pt 2.88 0.97 1.95", "Pt -0.97 -2.88 1.95", "Pt -2.88 -0.97 -1.95", "Pt 0.97 2.88 -1.95", "Pt 2.88 0.97 -1.95", "Pt -0.97 -2.88 -1.95"]}, "Bader_charges_and_volumes_in_PBEsol": "Pt +0.05 e and 17.6 Å³", "elastic_dipole_eV": {"PBEsol": [-10.7, -10.7, -0.6, 0.0, 0.0, 1.1], "RPBE": [-8.4, -8.4, -0.4, 0.0, 0.0, 1.1]}, "relaxation_volume_Å3": {"PBEsol": -4.1, "RPBE": -4.0}}, "hop": {"largest_moves_between_its_ends": "Pt by (-2.0, -2.0, 0.0) Å", "barrier_eV": {"PBEsol": 1.38, "RPBE": 1.14}, "migration_dipole_eV": {"PBEsol": [1.2, 1.2, 11.4, 0.0, 0.0, 1.1], "RPBE": [1.5, 1.5, 9.5, 0.0, 0.0, 1.1]}, "migration_volume_Å3": {"PBEsol": 2.5, "RPBE": 2.9}, "slopes_of_the_barrier": {"meV_per_%_of_biaxial_strain": {"(1 1 1), (1 1 -1)": {"PBEsol": -19, "RPBE": -14}, "(1 -1 -1), (1 -1 1)": {"PBEsol": -53, "RPBE": -47}}, "meV_per_%_of_strain_under_uniaxial_stress": {"[1 0 0], [0 1 0]": {"PBEsol": 40, "RPBE": 31}, "[0 0 1]": {"PBEsol": -104, "RPBE": -83}}}, "classical_rates_with_an_assumed_prefactor_of_1e13_per_s": {"at_400_°C": {"log10_of_hops_per_s": {"PBEsol": 2.7, "RPBE": 4.5}, "factor_at_1_GPa_of_pressure": {"PBEsol": 0.76, "RPBE": 0.73}, "range_of_the_methods_in_decades": 1.8}}}, "agreement_of_the_methods": "Each of the defect's volumes and slopes has 2 methods. Of the 7 that aren't close to zero, they agree on every sign, and their range is a median 11% of the largest size.", "series_in_PBEsol": {"hydrostatic_pressure": {"volume_change_%": [-1.5, 0.0, 1.5], "pressure_GPa": [4.5, 0.0, -4.13], "lowest_form": {"mean_distance_from_an_empty_site_of_Pt_to_its_neighbours_Å": [2.684, 2.7, 2.717]}, "saddle": {"mean_distance_from_an_empty_site_of_Pt_to_its_neighbours_less_any_that_has_left_its_site_Å": [2.743, 2.758, 2.773]}, "barrier_eV": [1.445, 1.375, 1.308]}, "biaxial_strain_on_(1 1 1)_unless_another_is_named": {"strain_%": [-2.0, -1.0, 0.0, 1.0, 2.0], "stress_GPa": [-8.05, -3.65, 0.0, 3.17, 6.1], "volume_change_per_unit_strain": 0.78, "lowest_form": {"mean_distance_from_an_empty_site_of_Pt_to_its_neighbours_Å": [2.684, 2.692, 2.7, 2.709, 2.717]}, "saddle": {"plane": ["(1 1 1)", "(1 1 1)", null, "(1 -1 -1)", "(1 -1 -1)"], "mean_distance_from_an_empty_site_of_Pt_to_its_neighbours_less_any_that_has_left_its_site_Å": [2.741, 2.749, 2.758, 2.764, 2.77]}, "barrier_eV": [1.35, 1.382, 1.375, 1.321, 1.259]}, "uniaxial_stress_along_[1 0 0]_unless_another_is_named": {"strain_%": [-1.0, 0.0, 1.0], "stress_GPa": [-1.44, 0.0, 1.56], "volume_change_per_unit_strain": 0.17, "lowest_form": {"mean_distance_from_an_empty_site_of_Pt_to_its_neighbours_Å": [2.699, 2.7, 2.702]}, "saddle": {"direction": ["[1 0 0]", null, "[0 0 1]"], "mean_distance_from_an_empty_site_of_Pt_to_its_neighbours_less_any_that_has_left_its_site_Å": [2.756, 2.758, 2.759]}, "barrier_eV": [1.331, 1.375, 1.268]}}, "run_times": ["PBEsol relaxation and search for lower states of the perfect supercell, in the DFT code (108 atoms): 98 s on 32 vCPUs (AMD EPYC).", "PBEsol relaxation and search for lower states, in the DFT code (107 atoms): 142 s on 32 vCPUs (AMD EPYC).", "PBEsol relaxations and searches for lower states under strain of the perfect supercell, in the DFT code, 5 runs (108 atoms): 255 to 573 s each on 32 vCPUs (AMD EPYC).", "PBEsol relaxations and searches for lower states under strain, in the DFT code, 3 runs (107 atoms): 202 to 559 s each on 32 vCPUs (AMD EPYC, Intel Xeon).", "PBEsol saddle search, in the DFT code (107 atoms): 614 s on 32 vCPUs (AMD EPYC).", "PBEsol saddle search and search for lower states, in the DFT code (107 atoms): 224 s on 32 vCPUs (AMD EPYC).", "PBEsol saddle searches and searches for lower states under strain, in the DFT code, 3 runs (107 atoms): 459 to 2,546 s each on 32 vCPUs (AMD EPYC, Intel Xeon).", "r²SCAN relaxation and search for lower states of the perfect supercell, in the DFT code (108 atoms): 297 s on 32 vCPUs (AMD EPYC).", "r²SCAN relaxation and search for lower states, in the DFT code (107 atoms): 927 s on 32 vCPUs (AMD EPYC).", "r²SCAN saddle search and search for lower states, in the DFT code (107 atoms): 1,578 s on 32 vCPUs (AMD EPYC).", "RPBE relaxation and search for lower states of the perfect supercell, in the DFT code (108 atoms): 120 s on 32 vCPUs (AMD EPYC).", "RPBE relaxation and search for lower states, in the DFT code (107 atoms): 464 s on 32 vCPUs (AMD EPYC).", "RPBE saddle search and search for lower states, in the DFT code (107 atoms): 351 s on 32 vCPUs (AMD EPYC)."]}